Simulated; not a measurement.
{"formula": "ZnAl2Te4", "space_group": "I-4", "property": "surface energy and band edges", "of": {"face": "(1 1 0)", "terminations": ["Te, with ZnAl at 0.11 Å beneath it as cut", "AlTe2, with Te at 2.01 Å beneath it as cut"]}, "method": {"name": "r²SCAN+rVV10 on a slab", "program": "dft"}, "notes": ["The cut breaks 4.0 Al–Te (2.63 Å) and 2.0 Zn–Te (2.65 Å) bonds per nm², for the two new faces together.", "The slab's two sides differ, so its energy and stress are their means, and any pair of numbers is in the order of the terminations.", "The slab is bare and stoichiometric. A learned potential (PET-OMat) chose its cut.", "The values leave out spin–orbit coupling.", "The remaining notes are on the crystal's structure and ground state.", "The gap in r²SCAN+rVV10 is typically 20 to 30% too narrow, by our tests.", "With spin–orbit coupling a gap in r²SCAN+rVV10 is usually too narrow, so it needn't be nearer the real one than the gap without."], "caution": "Some of these results are doubtful; see the notes after them.", "structure": {"cell": {"a": 6, "c": 11.829}, "sites": [["Zn", "2a", 0, 0, 0], ["Al", "2b", 0, 0, 0.5], ["Al", "2c", 0, 0.5, 0.25], ["Te", "8g", 0.2349, 0.2617, 0.6328]], "relaxed_in": "r²SCAN+rVV10", "starting_structure": "a calculated one from the Materials Project", "slab": {"atoms": 42, "thickness_A": 25.5, "surface_cell": {"a": 7.28, "b": 7.28, "gamma": 108.7}}}, "values": {"mean_surface_energy_J_per_m2": null, "ionisation_energy_eV": null, "electron_affinity_eV": null}, "ground_state": {"method": "r²SCAN+rVV10", "program": "dft", "energy_above_hull_meV_per_atom": 0, "magnetic_order": "none"}, "notes_on_the_results": {"notes": ["As cut, the slab has an electric field inside, from a polar cut or from charge that passes between its sides, and it wasn't relaxed. Another termination of this face needn't have one. Such a field tilts a slab's levels, and makes its energy depend on its thickness. So its figures are unreliable, and none is given as a value."], "on_the_method": {"known_error": "None applies, since it gives no value."}}, "run_times": {"this_property": ["The learned potential PET-OMat, first guess at the structure, which DFT may not use (7 atoms): 9 s on 4 vCPUs (AMD EPYC).", "The learned potential PET-OMat, screening and relaxations of candidate slabs, 4 runs (at most 128 atoms): from 41 s (1 face) to 6.2 min (14 faces) on 16 vCPUs, summing to 9.7 min.", "r²SCAN+rVV10 single point, 28 runs: from 11 s (14 atoms, 36 k-points) to 5.5 min (84 atoms, 25 k-points, cell with vacuum) on 16 vCPUs (AMD EPYC), summing to 34 min.", "r²SCAN+rVV10 single point, 7 runs: from 9 s (7 atoms, 72 k-points) to 50 s (7 atoms, 1,024 k-points) on 4 vCPUs, summing to 2.2 min.", "r²SCAN+rVV10 relaxation in a fixed cell, 8 runs (cell with vacuum): from 31 s (28 atoms, 6 k-points, 5 steps) to 2.5 min (84 atoms, 4 k-points, 6 steps) on 16 vCPUs (AMD EPYC), summing to 12 min.", "r²SCAN+rVV10 single point with band energies, 4 runs (cell with vacuum): from 1.7 min (42 atoms, 8 k-points, bands at 18 k-points) to 4.3 min (84 atoms, 9 k-points, bands at 14 k-points) on 16 vCPUs (AMD EPYC), summing to 14 min.", "r²SCAN+rVV10 single point with band energies, 2 runs (7 atoms, bands at 1 k-point): 5 s (32 k-points) and 10 s (4×4×4 k-mesh) on 4 vCPUs (AMD EPYC).", "HSE06 single point with band energies (7 atoms, 4×4×4 k-mesh, bands at 2 k-points): 20 s on 16 vCPUs (AMD EPYC).", "HSE06 single point, 2 runs (cell with vacuum): 12 min (28 atoms, 6 k-points) and 25 min (56 atoms, 2 k-points) on 16 vCPUs.", "HSE06 single point, 2 runs (56 atoms, 4 k-points, cell with vacuum): 44 to 51 min each on 32 vCPUs (AMD EPYC).", "Together these used 80 vCPU-hours.", "These runs were for 8 cuts of its faces together."]}}